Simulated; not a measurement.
{"formula": "AcFe3(BO3)4", "space_group": "R32", "property": "orbital make-up of the electronic states", "method": {"name": "r²SCAN+U (U = 2.5 eV on Fe), with Löwdin's projections of the states", "program": "our DFT code", "known_error": "In our tests on eleven compounds of Cr to Ni, VASP's U, which acts on other orbitals than our DFT code's, gave the d states 1 to 9 points more of the valence edge, in one made the lowest empty state another band's, and moved the d states' centre up by up to 0.4 eV and the anion's p down by up to 0.6 in the five where those were compared, while another choice of orbitals often changes a share by 10 to 60% of itself."}, "notes": ["Our DFT code projects the states on free atoms' orbitals, made orthogonal by Löwdin's method, and our own script averages over energy, so counts and shares are approximate.", "A shell's centre is the mean energy of the middle 80% of its filled states, over all its element's atoms, and its marks are the means around their 10% and 90% points. Its count includes its share of the bonds, so a formally empty shell has one too.", "What a shell has below the lowest energy that is counted, as in the 2s bands of N, O and F, is left out, so its count can be short.", "Energies are from the valence-band top, and states are counted down to −12 eV. A shell may have gaps between its marks, so its centre is a mean and needn't be a level. Weight in a distant band can pull a mark far out, and the centre too.", "The U lowers the filled states of the shell that it acts on and raises the empty ones, so these figures depend on its size.", "The shares of the highest filled and the lowest empty state are means over any states that are degenerate with them. Those within 0.3 eV can differ, since a flatter band nearby can outweigh that state.", "The rest of the states lies in shells that aren't named, such as most elements' outer s, or in no orbital, as between the atoms. Most metals' empty p shells aren't projected on, so their neighbours' counts and shares take in part of that weight.", "The d shell of Ac is wide enough to take in part of the neighbours' states, so its weight in the filled states can be too high.", "The f shell of Ac is empty in the free atom, so its count is mixed in from other states, and its weight in the filled states depends much on the projection.", "The values leave out spin–orbit coupling.", "The remaining notes are on the crystal's structure and ground state.", "In our tests on oxides, the gap in r²SCAN with a U missed measured ones by 0.5 eV on average, and was about as often too wide as too narrow.", "r²SCAN+U can choose the wrong magnetic order, or give one to a crystal that really has none."], "values": {"filled_shells": {"Fe 3d": {"electrons_per_atom": 5.6, "centre_eV": -5.98, "lower_mark_eV": -7.6, "upper_mark_eV": -2.1}, "Ac 6d": {"electrons_per_atom": 1.0, "centre_eV": -3.5, "lower_mark_eV": -6.4, "upper_mark_eV": -1.4}, "Ac 5f": {"electrons_per_atom": 0.4, "centre_eV": -3.08, "lower_mark_eV": -6.5, "upper_mark_eV": -1.0}, "B 2p": {"electrons_per_atom": 1.0, "centre_eV": -4.75, "lower_mark_eV": -6.7, "upper_mark_eV": -2.6}, "O 2p": {"electrons_per_atom": 5.0, "centre_eV": -3.16, "lower_mark_eV": -6.7, "upper_mark_eV": -0.8}}, "shares_within_0.3_eV_of_the_valence_band_top_percent": {"O 2p": 90, "Fe 3d": 6, "the rest": 2}, "shares_within_0.3_eV_of_the_conduction_band_bottom_percent": {"Fe 3d": 91, "O 2p": 6, "B 2p": 1, "the rest": 1}, "shares_of_the_highest_filled_state_percent": {"O 2p": 90, "Fe 3d": 7, "Ac 6d": 1, "the rest": 2}, "shares_of_the_lowest_empty_state_percent": {"Fe 3d": 92, "O 2p": 4, "B 2p": 2, "Ac 6d": 1, "the rest": 1}}, "structure": {"cell": {"a": 9.691, "c": 7.766}, "sites": [["Fe", "9d", 0.5517, 0, 0], ["Ac", "3a", 0, 0, 0], ["B", "3b", 0, 0, 0.5], ["B", "9e", 0.4435, 0, 0.5], ["O", "9e", 0.5868, 0, 0.5], ["O", "9e", 0.8567, 0, 0.5], ["O", "18f", 0.0274, 0.2198, 0.1918]], "relaxed_in": "r²SCAN+U (U = 2.5 eV on Fe)", "starting_structure": "a calculated one from the Alexandria database"}, "ground_state": {"method": "r²SCAN+U", "program": "our DFT code", "energy_above_hull_meV_per_atom": 29, "magnetic_order": "antiferromagnetic"}, "run_times": {"this_property": ["Our DFT code, r²SCAN+U single point with density of states (40 atoms, 4×4×4 k-mesh, 8×8×8 k-mesh for the density of states, spin-polarised): 3.5 min on 16 vCPUs (Intel Xeon)."]}}